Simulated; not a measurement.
{"molecule": "TiCl3(OMe)", "what": "The cross section and rate for the ionisation of trichloro(methoxo)titanium by electrons, with its polarisability, in the gas", "formula": "CH3Cl3OTi", "ligands": {"OMe": "methoxo"}, "about": "Each species is calculated as one molecule in vacuum, in its lowest form found. Molecules are chosen to fill series, and some have never been made.", "series": ["The ions of MCl3(OMe), in the gas", "The ions of TiCl3X, in the gas", "The ions of TiClₙ(OMe), in the gas", "The ions of TiCl₄₋ₙ(OMe)ₙ, in the gas"], "method": {"structure": "The lowest form found of the neutral, a singlet, from starts that the learned potential OrbMol-v2 proposed. It was relaxed in ωB97X-D3(BJ), in PySCF.", "cross_section": "The binary-encounter-Bethe (BEB) model of Kim and Rudd (Phys. Rev. A 50, 3954), a formula with no fitted constant, on the binding and kinetic energies of Hartree–Fock orbitals from PySCF 2.15.1. Those are in def2-TZVP. The level with the largest share (94%) of the orbital that ωB97X-D3(BJ)'s ion lacks is moved to ωB97M-V's vertical ionisation energy, as is any that lies above that, and the others keep Hartree–Fock's energies, which are often too deep. The rates depend strongly on those levels, so they're rougher than the peak. It's the total over all the ions that a collision gives, but leaves out excitation followed by autoionisation. Orbitals of like energies are listed together. Atoms beyond Ne have that basis uncontracted, and SBKJC core potentials, after Huo and Kim (Chem. Phys. Lett. 319, 576). Ionisation from those cores is left out.", "on_G₀W₀'s_levels": "The same sum, on ωB97X-D3(BJ)'s orbitals in that basis, with their binding energies from PySCF's G₀W₀ (density-fitted, by analytic continuation), and with no level moved. Each estimates a band of the photoelectron spectrum, without spin–orbit coupling, though beyond about 20 eV a real band often breaks up into satellites. Levels that DFT puts deeper than 40 eV only keep DFT's energies, and are marked so. A level's make-up is Löwdin's, in the free atoms' orbitals.", "dipole_and_polarisability": "ωB97M-V without its VV10 term, in PySCF, with all electrons in x2c-TZVPPall and diffuse functions. The polarisability is the electronic part alone, from the dipole in small static fields."}, "checks_against_measurements": ["On 1 measured peak cross section of a transition metal's compound, BEB on Hartree–Fock's levels is off by 0.30 Å² (2.0%), but that is too few to judge. BEB on G₀W₀'s levels is off by 9.7%.", "The rates, and the cross sections away from the peak, aren't checked.", "On 23 measured first photoelectron bands of transition metals' compounds (mostly closed shells), G₀W₀ is off by a mean of 0.25 eV (2.6%) and at most 0.7 eV, which passes the limit of 5% that was set beforehand. Their deeper levels aren't checked.", "On 16 measured polarisabilities (of hydrides, halides, three metallocenes and OsO4), ωB97M-V is off by a mean of 0.31 Å³ (3.6%), which passes the limit of 6% that was set beforehand, as do its trends. It had no case like this one, so this counts as unchecked."], "vertical_ionisation_energy_eV": {"ωB97M-V": 11.28, "PBE0-D3(BJ)": 10.88, "r²SCAN-D4": 10.51, "B2GP-PLYP-D3(BJ)": 11.09, "CCSD(T)": 11.26}, "Hartree–Fock_orbitals_[binding_eV,kinetic_eV,electrons]": [[12.3, 24.1, 2, "moved to the ionisation energy"], [12.5, 29.8, 4], [13.4, 22.5, 2], [13.5, 25.1, 4], [14.1, 37.4, 4], [14.4, 36.8, 4], [14.7, 25.6, 2], [18.2, 37.6, 4], [18.6, 55.7, 2], [26.1, 46.1, 2], [29.4, 16.1, 6], [37.3, 73.8, 2], [54.7, 66.3, 6], [85.1, 37.7, 2], [307.9, 436.0, 2], [560.8, 794.3, 2]], "BEB_cross_section_Å²": {"12 eV": 0.0821, "15 eV": 1.33, "20 eV": 4.98, "30 eV": 10.2, "50 eV": 14.6, "70 eV": 15.6, "100 eV": 15.4, "200 eV": 12.4, "500 eV": 7.32, "1000 eV": 4.45}, "its_peak": {"eV": 78, "Å²": 15.7}, "BEB_rate_coefficient_for_Maxwellian_electrons_m³_per_s": {"kT = 2 eV": {"value": 1.8e-16, "with_the_methods'_highest_and_lowest_ionisation_energies": [1.8e-16, 2.2e-16]}, "kT = 3 eV": {"value": 2e-15, "with_the_methods'_highest_and_lowest_ionisation_energies": [2e-15, 2.3e-15]}, "kT = 5 eV": {"value": 1.7e-14, "with_the_methods'_highest_and_lowest_ionisation_energies": [1.7e-14, 1.8e-14]}, "kT = 10 eV": {"value": 9.9e-14, "with_the_methods'_highest_and_lowest_ionisation_energies": [9.9e-14, 1e-13]}}, "on_G₀W₀'s_levels": {"G₀W₀_levels_[binding_eV,kinetic_eV,electrons,make-up]": [[11.4, 24.5, 2, "100% Cl 3p"], [11.5, 33.5, 4, "75% Cl 3p"], [12.4, 24.3, 2, "89% Cl 3p"], [12.4, 28.4, 4, "77% Cl 3p"], [12.8, 36.2, 4, "54% Cl 3p"], [13.1, 40.3, 4, "59% Cl 3p"], [13.4, 26.5, 2, "86% Cl 3p"], [16.7, 36.4, 4, "43% C 2p, 29% O 2p"], [16.8, 58.5, 2, "51% O 2p, 22% C 2p"], [23.2, 48.6, 2, "36% C 2s, 30% H 1s"], [24.5, 16.3, 6, "91% Cl 3s"], [31.5, 73.8, 2, "65% O 2s"], [46.7, 65.1, 6, "97% Ti 3p", "DFT's"], [72.0, 37.1, 2, "97% Ti 3s", "DFT's"], [281.9, 435.6, 2, "99% C 1s", "DFT's"], [524.5, 793.8, 2, "100% O 1s", "DFT's"]], "BEB_cross_section_Å²": {"12 eV": 0.152, "15 eV": 2.36, "20 eV": 6.59, "30 eV": 12.4, "50 eV": 17.1, "70 eV": 18.1, "100 eV": 17.6, "200 eV": 14.0, "500 eV": 8.23, "1000 eV": 4.99}, "its_peak": {"eV": 74, "Å²": 18.1}, "BEB_rate_coefficient_for_Maxwellian_electrons_m³_per_s": {"kT = 2 eV": 2.9e-16, "kT = 3 eV": 3e-15, "kT = 5 eV": 2.2e-14, "kT = 10 eV": 1.2e-13}, "agreement": "Its first level, at 11.43 eV, is 1% above ωB97M-V's vertical ionisation energy without its spin–orbit shift. Its peak is 16% above that on Hartree–Fock's levels, and its rate at kT = 3 eV is 47% above theirs."}, "in_ωB97M-V": {"dipole_moment_D": 3.76, "mean_polarisability_Å³": 14.7}, "atoms_in_ωB97X-D3(BJ)_Å": "Ti 0.000 0.000 0.000; Cl -1.318 -0.265 -1.722; Cl -0.534 1.819 1.084; Cl 2.086 0.095 -0.643; C -0.338 -2.363 2.009; O -0.190 -1.336 1.057; H 0.620 -2.870 2.136; H -0.657 -1.926 2.958; H -1.090 -3.070 1.654", "run_times": ["ωB97X-D3(BJ) relaxations of a neutral species, with its vibrations, and its single points in four functionals and with spin–orbit coupling, and its ions at that structure, its Hartree–Fock orbitals and its dipole in small fields, in PySCF (9 atoms): 1,139 s on 8 vCPUs (AMD EPYC).", "ωB97X-D3(BJ) single points of a neutral and its cation, with the neutral's Hartree–Fock orbitals and G0W0 levels, in PySCF (9 atoms): 121 s on 4 vCPUs (Intel Xeon)."]}